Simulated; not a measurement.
{"formula": "LaNi2Cu3", "space_group": "P6/mmm", "property": "optical response and colour of a metal", "method": {"name": "r²SCAN", "program": "dft", "known_error": "In our tests on 21 metals, its reflectance near 633 nm missed the measured one by 4 percentage points in the median, but by 19 to 28 in copper, TiN and AuAl₂, and in an earlier test by 38 in VN."}, "notes": ["The spectrum is that of independent particles, without local fields or spin–orbit coupling. The free electrons' damping isn't calculated, but taken as 0.1 eV. The transitions between bands are smeared by 0.1 eV, and their lifetimes, which would smooth peaks and dips, are left out.", "A reflectance is a flat surface's at normal incidence, and the colour is that of its mirror reflection in daylight. They and ε are means over polarisations. The film is free-standing and has that mean ε, and the sunlight is AM1.5G. The sphere is far smaller than the wavelength, and a value for a range is a mean over photon energy.", "r²SCAN puts the filled d bands of Cu too high, so any transitions from them begin too low, in a true metal by some tenths of an eV. r²SCAN misplaces the f levels of La, so the transitions from or to them are unreliable.", "The lowest plasmon is taken as the first energy at which ε₁ rises through zero with an ε₂ under 2, or under 5 if that zero is sharp. The strongest peak of energy loss can lie far higher."], "structure": {"cell": {"a": 5.006, "c": 4.056}, "sites": [["La", "1a", 0, 0, 0], ["Ni", "2c", "1/3", "2/3", 0], ["Cu", "3g", 0.5, 0, 0.5]], "relaxed_in": "r²SCAN", "starting_structure": "a calculated one from the Materials Project"}, "values": {"unscreened_plasma_energy_of_free_electrons_eV": 3.79, "least_unscreened_plasma_energy_over_polarisations_eV": 3.56, "polarisation_of_plasmon_and_onset": "along c", "lowest_plasmon_eV": 7.3, "interband_onset_eV": null, "reflectance_percent": {"450 nm": 57, "550 nm": 61, "633 nm": 61, "650 nm": 62}, "permittivity_at_633_nm": {"ε1": -7.0, "ε2": 19}, "interband_ε2": {"0.5 eV": 102, "0.75 eV": 92, "1 eV": 50, "1.25 eV": 35, "1.5 eV": 27, "2 eV": 18, "3 eV": 9.8, "5 eV": 6.0}, "plasmonic_quality_−ε1/ε2_at_633_nm": 0.38, "colour_CIELAB": {"L*": 82, "a*": -1, "b*": 4, "C*": 4}, "sunlight_absorbed_by_an_opaque_piece_percent": 34, "daylight_through_a_10_nm_film_percent": 25, "width_of_hyperbolic_range_eV": 0.0, "absorption_of_a_small_sphere_in_water_um2_per_um3": {"400 to 700 nm": 19, "700 to 1350 nm": 4.0}, "mean_interband_ε2_from_800_to_2500_nm": 59}, "ground_state": {"method": "r²SCAN", "program": "dft", "energy_above_hull_meV_per_atom": 0, "magnetic_order": "none"}, "notes_on_the_results": {"notes": ["The DFT code found the electrons' ground state again for the spectrum, with its own PAW datasets, at the structure that an earlier build had relaxed. The spectrum's ε₁ includes, at each photon energy, the part from the empty bands above those that are summed, and from the atoms' cores where their datasets allow that.", "The free electrons' plasma energy is 3.79 eV (3.6 across c and 4.2 along c). The plasmon is given for light polarised along c, where the crystal conducts best. That polarisation's ε₁ first rises through zero at 0.37 eV, but with an ε₂ of 106 that is too damped to count as a plasmon. The lowest zero that is sharp, or has little loss, is the plasmon at 7.30 eV. By axis, the lowest plasmons are: none under 8 eV (a zero at 0.37 eV is too damped) across c and 7.30 eV (a zero at 0.37 eV is too damped) along c.", "Up to 8 eV, the mean ε₂ of the transitions between bands has a local peak of 105 at 0.6 eV. For light polarised along c, the ε₂ of the transitions between bands is already over 1 at 0.3 eV, the lowest energy that is looked at, so no onset is given. A clear window, in which it stays under 1 just above the plasmon, is looked for only where the plasmon lies under 5 eV.", "The absorption of a small sphere of it in water has no strong, clear peak between 0.5 and 5 eV, but rises to 88 μm² per μm³ by 5 eV. The sphere's plasmon needs ε₁ near −3.5 and a small ε₂.", "From 7.31 eV to 8 eV, the highest that is looked at, ε₁ is negative for one polarisation and positive for another. But to count as hyperbolic it has to be larger in size than ε₂ in both, and no such range is 0.05 eV wide. Within that stretch it comes nearest at 7.72 eV, where ε is −1.4 + 2.9i across c and 0.47 + 2.5i along c."]}, "run_times": {"this_property": ["r²SCAN single point with independent-particle optics (6 atoms, 891 k-points, 52 empty bands, k·p interpolation between the k-points): 22 s on 16 vCPUs (Intel Xeon)."]}}